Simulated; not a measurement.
{"formula": "Ba2Au3In5", "space_group": "Ibam", "property": "relaxed structure and formation energy", "method": {"name": "r²SCAN", "program": "dft", "known_error": "On alloys and other crystals with few anions or none in our tests, it missed measured formation enthalpies by 0.05 eV per atom and volumes by 1.5% on average. Its competing phases and elements may have used any of our builds. Put on one zero, their energies agreed within 0.13 meV per atom in nine of ten, but about one magnetic run in fifty ended in another state."}, "notes": ["A learned potential took the relaxation's first steps, and DFT finished it. No distortion of lower symmetry was looked for, except any that an order of spins or orbitals brings, so the crystal may be unstable against one.", "The values with spin–orbit coupling rest on a further run, with no atom moved. All the others leave it out.", "The hull is built from a list of measured and predicted phases of these elements, in the same method. Most of those were relaxed by a learned potential and then loosely by DFT, which in a few left the potential's cell as it was.", "In our tests the cohesive energies of 22 transition metals missed by 0.4 eV per atom on average, and a compound carries its elements' errors in proportion.", "The states at the Fermi level are averaged over about 0.1 eV.", "A label such as Au1 counts that element's sites, in the structure's order.", "The formation energy is relative to bcc Ba, fcc Au and tetragonal In.", "Our list of phases has no other structure of this formula, so none was compared."], "values": {"formation_energy_eV_per_atom": -0.625, "energy_above_hull_meV_per_atom": 12, "cohesive_energy_eV_per_atom": 3.26, "band_gap_eV": 0.0, "states_at_fermi_level_per_eV_per_atom": 0.5, "unenhanced_sommerfeld_coefficient_mJ_per_K2_per_mol_of_atoms": 1.18, "density_g_per_cm3": 8.83, "volume_Å3_per_atom": 27.08, "magnetic_order": "none", "formation_energy_with_spin_orbit_eV_per_atom": -0.634, "band_gap_with_spin_orbit_eV": 0.0, "states_at_fermi_level_with_spin_orbit_per_eV_per_atom": 0.5, "dimensions_of_bonding": 3, "is_polar": false, "nearest_neighbours_Å": {"Au–In": 2.76, "Ba–In": 3.58}, "neighbours": {"Ba": "10 In at 3.58 to 3.82 Å and 6 Au at 3.65 to 3.76 Å", "Au1": "6 In (4 at 2.80 and 2 at 3.51 Å), 2 Au at 3.42 Å and 4 Ba at 3.76 Å [distorted cuboctahedron]", "Au2": "5 In (1 at 2.76, 2 at 2.82 and 2 at 2.83 Å) and 4 Ba (1 at 3.65, 1 at 3.68 and 2 at 3.71 Å)", "In1": "4 Au at 2.83 Å, 4 In (2 at 3.28 and 2 at 3.42 Å) and 4 Ba at 3.82 Å [distorted cuboctahedron]", "In2": "3 Au (2 at 2.82 and 1 at 3.51 Å), 5 In (2 at 2.98, 1 at 3.28 and 2 at 3.42 Å) and 4 Ba (2 at 3.76 and 2 at 3.79 Å) [distorted cuboctahedron]", "In3": "3 Au (1 at 2.76 and 2 at 2.80 Å), 2 In at 2.98 Å and 4 Ba (1 at 3.58, 2 at 3.68 and 1 at 3.75 Å)"}, "lowest_mixture_of_other_formulas": [{"formula": "BaAuIn3", "space_group": "I4mm", "share_of_atoms": 0.5, "formation_energy_eV_per_atom": -0.616, "structure_is_by_analogy": true}, {"formula": "BaAu2In2", "space_group": "Pnma", "share_of_atoms": 0.5, "formation_energy_eV_per_atom": -0.658, "structure_is_from": "the Materials Project"}], "energy_above_that_mixture_meV_per_atom": 12}, "structure": {"cell": {"a": 11.645, "b": 13.582, "c": 6.849}, "sites": [["Ba", "8j", 0.2463, 0.1266, 0], ["Au", "4a", 0, 0, 0.25], ["Au", "8j", 0.1319, 0.3789, 0], ["In", "4b", 0.5, 0, 0.25], ["In", "8g", 0, 0.2583, 0.25], ["In", "8j", 0.1312, 0.8819, 0]], "relaxed_in": "r²SCAN", "before_relaxation": {"source": "a calculated one from the Alexandria database", "space_group": "Ibam", "cell": {"a": 11.73, "b": 13.714, "c": 6.934}, "sites": [["Ba", "8j", 0.2468, 0.1266, 0], ["Au", "4a", 0, 0, 0.25], ["Au", "8j", 0.1321, 0.3785, 0], ["In", "4b", 0.5, 0, 0.25], ["In", "8g", 0, 0.2578, 0.25], ["In", "8j", 0.1317, 0.8821, 0]]}}, "notes_on_the_results": {"notes": ["The relaxed crystal is itself among the listed phases, one from Alexandria.", "No lower state came from starting with parallel spins."]}, "run_times": {"relaxation_and_ground_state": ["The learned potential PET-MAD, first guess at the structure, which DFT may not use (20 atoms): 10 s on 4 vCPUs (AMD EPYC).", "r²SCAN single point, 2 runs (20 atoms): 22 s (72 k-points, light settings) and 41 s (24 k-points, spin-polarised) on 4 vCPUs.", "r²SCAN single point, 3 runs (20 atoms): from 14 s (72 k-points, spin-polarised, light settings) to 35 s (192 k-points) on 16 vCPUs (AMD EPYC), summing to 64 s.", "r²SCAN relaxation (20 atoms, 96 k-points, 5 steps): 30 s on 16 vCPUs (AMD EPYC).", "r²SCAN single point with band energies (20 atoms, 96 k-points, bands at 108 k-points): 40 s on 16 vCPUs (AMD EPYC).", "r²SCAN single point with density of states (20 atoms, 45 k-points, 360-point k-mesh for the density of states): 26 s on 16 vCPUs (AMD EPYC).", "r²SCAN+SOC single point with density of states (20 atoms, 45 k-points, 360-point k-mesh for the density of states): 72 s on 16 vCPUs (AMD EPYC).", "Together these used 67 vCPU-minutes."]}}